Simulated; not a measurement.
{"formula": "BaMnF6", "space_group": "R-3m", "property": "dielectric response", "method": {"name": "r²SCAN+U (U = 1.7 eV on Mn) finite displacements for the vibrations and the Born charges, by forces and Berry phases, and HSE06 perturbation theory for the electronic permittivity, at 0 K, in its magnetic order", "program": "dft", "known_error": "In our tests of this method on magnetic insulators in which HSE06 gave a value, most of them with a U, the electronic permittivity was typically 5% from the measured one (12 crystals, whose mean errors reached 10%), and the static one typically 7% (15, many measured at room temperature, whose mean errors reached 21%)."}, "notes": ["Perturbation theory here doesn't take r²SCAN with spin, so the electronic permittivity is HSE06's, on the same structure.", "The indices and the reflectance, at normal incidence, hold well below the gap and above the vibrations, and the polarisability is by Clausius and Mossotti's relation. A single permittivity is a mean over directions, and the single index and the reflectance follow from the mean electronic permittivity. The principal indices are listed lowest first, and the birefringence is their spread.", "Tensors have x along a and y in the plane of a and b, and a Born tensor is that of the atom at its site's listed position, with a row for each direction of the field.", "The listed frequencies are harmonic, at Γ and transverse, with each degenerate set given once, and a negative one is imaginary. Stability away from Γ wasn't calculated.", "The remaining notes are on the crystal's structure and ground state.", "In our tests on five chlorides and bromides, the gap in r²SCAN with a U was up to 1.5 eV too narrow. We have tested no fluoride, whose gap may be several eV too narrow.", "r²SCAN+U can choose the wrong magnetic order, or give one to a crystal that really has none."], "caution": "The crystal's structure or ground state is in some doubt; see the notes after the results.", "values": {"static_permittivity": null, "electronic_permittivity": 2.56, "ionic_permittivity": null, "refractive_index": 1.6, "principal_refractive_indices": [1.583, 1.583, 1.632], "birefringence": 0.049, "reflectance_below_the_gap": 0.053, "electronic_polarisability_Å3_per_formula_unit": 9.0, "static_permittivity_tensor": null, "electronic_permittivity_tensor": [[2.51, 0, 0], [0, 2.51, 0], [0, 0, 2.67]], "born_charges_e": [{"site": "Ba", "mean": 2.88, "tensor": [[2.83, 0, 0], [0, 2.83, 0], [0, 0, 2.99]]}, {"site": "Mn", "mean": 3.64, "tensor": [[3.45, 0, 0], [0, 3.45, 0], [0, 0, 4.01]]}, {"site": "F", "mean": -1.09, "tensor": [[-1.32, 0.47, -0.48], [0.47, -0.78, 0.27], [-0.5, 0.29, -1.17]]}], "infrared_active_frequencies_cm-1": [102, 130, 243, 308, 355, 598, 599], "permittivity_that_each_adds": null, "other_optical_frequencies_cm-1": [-37, 135, 243, 305, 306, 514, 612], "highest_polar_longitudinal_frequency_cm-1": 697}, "structure": {"cell": {"a": 7.348, "c": 7.07}, "sites": [["Ba", "3a", 0, 0, 0], ["Mn", "3b", 0, 0, 0.5], ["F", "18h", 0.114, 0.886, 0.6533]], "relaxed_in": "r²SCAN+U (U = 1.7 eV on Mn)", "starting_structure": "a calculated one, made by putting other elements into a structure from the Materials Project or the Crystallography Open Database and relaxing it with the learned potential PET-OMat"}, "ground_state": {"method": "r²SCAN+U", "program": "dft", "energy_above_hull_meV_per_atom": 0, "magnetic_order": "ferromagnetic", "kind_of_order_is_decided_in_this_method": false}, "notes_on_the_results": {"notes": ["The static permittivity is too unsure to count as a result. A vibration at Γ is imaginary, at 37i cm⁻¹, so in r²SCAN+U the crystal would distort, unless zero-point motion or heat holds it. The ions' response holds only at a minimum. Moving the atoms along the vibration at 37i cm⁻¹ would lower the space group to R-3. As calculated, the static permittivity would be 8.17 in the plane of a and b and 8.05 along c, with a mean of 8.13.", "The lowest optical vibration's kinetic energy is 100% F, and the highest one's 100% F.", "The structure's symmetry forbids piezoelectricity.", "For comparison, the crystal was relaxed again and calculated wholly in PBEsol, with a U of 3.9 eV on Mn. Its volume there is 0.9% smaller. Its gap on the k-mesh is then 3.05 eV. That gives a mean electronic permittivity of 2.82 and a static one of 9.72, with the lowest vibration at 21i cm⁻¹. That relaxation, and any run in PBEsol with phonons or Berry phases, count in this record's times, but not in its values.", "The remaining notes are on the crystal's structure and ground state.", "Learned potentials relaxed some other structures of this formula and put them higher, and DFT didn't calculate them, so one may still be lower.", "The magnetic order is undecided, since the lowest states are too close to rank with confidence.", "The gap depends on the order: in r²SCAN+U and on the same k-points, another state, with opposed spins and no net moment, has a gap that is 0.19 eV wider."]}, "run_times": {"this_property": ["r²SCAN+U finite-difference Γ-point phonons with their ground state (8 atoms, 100 k-points, spin-polarised): 28 s on 16 vCPUs (AMD EPYC).", "r²SCAN+U single point with Berry-phase polarisation, 7 runs (8 atoms, 5×5×5 k-mesh, spin-polarised): 9 to 22 s each on 4 vCPUs (AMD EPYC), summing to 1.9 min.", "HSE06 single point (8 atoms, 3×3×3 k-mesh, spin-polarised): 11 s on 16 vCPUs (AMD EPYC).", "HSE06 DFPT permittivity and Born charges with their ground state (8 atoms, 3×3×3 k-mesh, further k-points of its own for the field's response, spin-polarised): 70 s on 16 vCPUs (AMD EPYC).", "PBEsol+U single point, 2 runs (8 atoms, spin-polarised): 7 s (100 k-points) and 7 s (325 k-points) on 4 vCPUs (AMD EPYC).", "PBEsol+U relaxation (8 atoms, 100 k-points, spin-polarised, 6 steps): 12 s on 4 vCPUs (AMD EPYC).", "PBEsol+U single point with band energies, 2 runs (8 atoms, 325 k-points, spin-polarised): 10 s (bands at 8 k-points) and 18 s (bands at 83 k-points) on 4 vCPUs (AMD EPYC).", "PBEsol+U DFPT Γ-point phonons, permittivity and Born charges with their ground state (8 atoms, 100 k-points, further k-points of its own for the field's response, spin-polarised): 22 s on 16 vCPUs (AMD EPYC).", "Together these used 46 vCPU-minutes."]}}